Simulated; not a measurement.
{"formula": "Rb3NaCu2F9", "space_group": "P-3m1", "property": "magnetic ground state among collinear orders", "method": {"name": "r²SCAN", "program": "dft", "known_error": "On insulators without a U in our tests, it told rightly whether a magnet has a net moment or is an antiferromagnet in 124 of 135, missed measured ordered moments by 0.4 μB on average, and gave an order to 9 of 22 that really have none. Its competing phases and elements may have used any of our builds. Put on one zero, their energies agreed within 0.13 meV per atom in nine of ten, but about one magnetic run in fifty ended in another state."}, "notes": ["The moments are spins alone, and a site's is that within a sphere whose radius is about 0.4 of its atom's shortest bond.", "A label such as F1 counts that element's sites, in the structure's order."], "caution": "Some of these results are doubtful; see the notes after them.", "values": {"magnetic_order": "antiferromagnetic", "kind_of_order_is_decided_in_this_method": true, "net_moment_μB_per_formula_unit": 0.0, "site_moments_μB": {"Cu": [0.98, -0.98], "F1": [0.12, -0.12, 0.0], "F2": [0.11, -0.11, 0.05, -0.05]}, "list_of_orders": [{"order": "spins opposed in 2/3 of the Cu–Cu pairs at 4.07 Å and 1/3 at 5.96 Å", "energy_meV_per_magnetic_atom": -42}, {"order": "the ground state's order (spins opposed in 2/3 of the Cu–Cu pairs at 4.07 Å and 2/3 at 5.96 Å)", "energy_meV_per_magnetic_atom": -42}, {"order": "spins opposed in 1/3 of the Cu–Cu pairs at 4.07 Å and 2/3 at 5.96 Å", "energy_meV_per_magnetic_atom": -31}, {"order": "spins opposed in 1/3 of the Cu–Cu pairs at 4.07 Å and 1/3 at 5.96 Å", "energy_meV_per_magnetic_atom": -30}, {"order": "parallel spins", "energy_meV_per_magnetic_atom": 0}, {"order": "spins opposed in all of the Cu–Cu pairs at 4.07 Å and none at 5.96 Å", "energy_meV_per_magnetic_atom": 53}]}, "structure": {"cell": {"a": 5.83, "c": 7.197}, "sites": [["Rb", "1a", 0, 0, 0], ["Rb", "2d", "1/3", "2/3", 0.3443], ["Na", "1b", 0, 0, 0.5], ["Cu", "2d", "1/3", "2/3", 0.843], ["F", "3e", 0.5, 0, 0], ["F", "6i", 0.1779, 0.8221, 0.6903]], "relaxed_in": "r²SCAN", "starting_structure": "a calculated one from the Alexandria database"}, "ground_state": {"method": "r²SCAN", "program": "dft", "energy_above_hull_meV_per_atom": 24}, "notes_on_the_results": {"notes": ["By their coarse meshes of k-points, the list's energies can be several meV off.", "Spins are opposed in 2/3 of the Cu–Cu pairs at 4.05 Å and in 2/3 at 5.83 Å. The spins form alternating (102) layers, 2.9 Å apart. The pairs that F bridges at over 140° are Cu–F–Cu at 4.05 Å (180°), 2/3 opposed.", "This is the lowest state found from 13 collinear starts. The list's distances and energies, per Cu, are from rougher runs with fewer k-points, on the structure to which parallel spins first relaxed. With the two compared states relaxed and with the full k-points, this state lies 51 meV per Cu below parallel spins. The order that is lowest in the list has no final run to set against this one, so the pattern of the opposed spins is in doubt. The list leaves out further states, from +1.0 up. In the list, the states at −31, −30, 0 and +53 are metals.", "The starting structure's symmetry leaves electrons in a partly filled degenerate level, which this order's lower symmetry splits. Parallel spins weren't found with it split alike, so the difference between the two isn't a coupling of spins alone.", "In its magnetic order, a distortion strains the crystal by up to 1.8% and shifts atoms by up to 0.05 Å, which is averaged out in the structure that is given. Before that averaging, Cu has 6 F at 1.88 to 2.08 Å.", "Without a U, the gap in r²SCAN of a compound with moments on an open d shell can be several times too narrow."]}}